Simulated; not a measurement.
{"formula": "Na3LiU2Se6", "space_group": "C2/m", "property": "magnetic ground state among collinear orders", "method": {"name": "r²SCAN+rVV10", "program": "dft", "known_error": "On compounds of Ce, Yb and the actinides in our tests, it told rightly whether a magnet has a net moment or is an antiferromagnet in 29 of 41, and gave moments to 30 of 43 that have no magnetic order. Its competing phases and elements may have used any of our builds. Put on one zero, their energies agreed within 0.13 meV per atom in nine of ten, but about one magnetic run in fifty ended in another state."}, "notes": ["The moments are spins alone, and a site's is that within a sphere whose radius is about 0.4 of its atom's shortest bond.", "A label such as Se1 counts that element's sites, in the structure's order.", "The values with spin–orbit coupling rest on a further run, with no atom moved and the spins started along c. All the others leave it out. A small change in an actinide's spin doesn't show that the coupling matters little.", "The polarisation is averaged over about 0.1 eV.", "A partly filled 5f shell has several states in r²SCAN, and a calculation can end in one that is up to 0.1 eV per atom above the lowest, with another gap and another ranking of the magnetic orders.", "The moments on uranium are the spins alone, without the orbital moment, which opposes the spin and is usually as large or larger. The real moments on uranium, and their order, may be quite different, or they may vanish.", "The ground state's two gaps alone don't show whether spin–orbit coupling has inverted the bands.", "r²SCAN+rVV10 can give a metal moments that are too large, or that the real one lacks, and can choose the wrong order."], "caution": "Some of these results are doubtful; see the notes after them.", "values": {"magnetic_order": "ferromagnetic", "kind_of_order_is_decided_in_this_method": false, "net_moment_μB_per_formula_unit": 4.0, "magnetisation_T": 0.16, "site_moments_μB": {"U": 2.03, "Se1": -0.08, "Se2": -0.08}, "spin_polarisation_at_fermi_level_percent": 100, "whole_band_gap_of_the_insulating_spin_eV": 2.82, "with_spin_orbit": {"sizes_of_spin_moments_μB": {"U": 1.88}, "net_spin_moment_μB_per_formula_unit": 3.78}, "without_it_on_the_same_k_points": {"sizes_of_spin_moments_μB": {"U": 2.03}, "net_spin_moment_μB_per_formula_unit": 4.0}, "list_of_orders": [{"order": "parallel spins", "energy_meV_per_magnetic_atom": 0}, {"order": "spins opposed in none of the U–U pairs at 4.11 Å, none at 4.13 Å and all at 7.21 Å", "energy_meV_per_magnetic_atom": 0.2}, {"order": "spins opposed in none of the U–U pairs at 4.11 Å, all at 4.13 Å and none at 7.21 Å", "energy_meV_per_magnetic_atom": 18.1}, {"order": "spins opposed in none of the U–U pairs at 4.11 Å, all at 4.13 Å and all at 7.21 Å", "energy_meV_per_magnetic_atom": 18.2}, {"order": "spins opposed in all of the U–U pairs at 4.11 Å, all at 4.13 Å and half at 7.21 Å", "energy_meV_per_magnetic_atom": 93}]}, "structure": {"cell": {"a": 7.132, "b": 12.361, "c": 7.216, "beta": 109.23}, "sites": [["Na", "2a", 0, 0, 0], ["Na", "4g", 0, 0.337, 0], ["Li", "2d", 0, 0.5, 0.5], ["U", "4h", 0, 0.1672, 0.5], ["Se", "4i", 0.2355, 0, 0.7319], ["Se", "8j", 0.2481, 0.3294, 0.731]], "relaxed_in": "r²SCAN+rVV10", "starting_structure": "a calculated one from the Alexandria database"}, "ground_state": {"method": "r²SCAN+rVV10", "program": "dft", "energy_above_hull_meV_per_atom": 3}, "notes_on_the_results": {"notes": ["By their coarse meshes of k-points, the list's energies can be several meV off.", "The magnetic order is undecided, since the lowest states are too close to rank with confidence. One of them has opposed spins and no net moment, and the values are for another.", "This is the lowest state found from 14 collinear starts. The list's distances and energies, per U, are from rougher runs with fewer k-points, on the structure relaxed from parallel spins. With the full k-points, and relaxed only where that promised a gain, the best other state lies 0.2 meV per U higher. The list leaves out further states, from +19.6 up.", "It is a half-metal, with its gap in the minority spin. r²SCAN puts the filled 5f levels of uranium too high and the empty ones too low, which can close a gap, and then makes its magnetic order and spin polarisation unreliable.", "The ground state's bands, in r²SCAN+rVV10, touch or overlap only slightly, and that functional can close a real gap."]}}